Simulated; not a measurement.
{"formula": "YMg3Zn8", "space_group": "P3m1", "property": "electric field gradients and quadrupole couplings", "method": {"name": "r²SCAN", "program": "dft", "known_error": "In our tests on 74 crystals, 83 quadrupole couplings of various elements lay typically 10% from the measured ones, and within 25% four times in five, though small ones can be far off."}, "notes": ["The gradients are for atoms at rest. Vzz is the tensor's principal value of largest size. A coupling is the size of eQVzz/h, for the isotope's tabulated quadrupole moment Q (Stone, IAEA, INDC(NDS)-0833, 2021). A site's number counts its element's sites in the structure's order."], "caution": "Some of these results are doubtful; see the notes after them.", "values": {"sites": {"Y": {"Vzz_1e21_V_per_m2": -2.13, "asymmetry": 0.0}, "Mg1": {"Vzz_1e21_V_per_m2": -0.23, "asymmetry": 0.0, "isotope": "25Mg", "quadrupole_coupling_size_MHz": 1.12, "highest_NQR_line_MHz": 0.335}, "Mg2": {"Vzz_1e21_V_per_m2": 0.29, "asymmetry": 0.0, "isotope": "25Mg", "quadrupole_coupling_size_MHz": 1.38, "highest_NQR_line_MHz": 0.415}, "Mg3": {"Vzz_1e21_V_per_m2": 0.75, "asymmetry": 0.0, "isotope": "25Mg", "quadrupole_coupling_size_MHz": 3.63, "highest_NQR_line_MHz": 1.09}, "Zn1": {"Vzz_1e21_V_per_m2": -2.95, "asymmetry": 0.0, "Vzz_axis": "along c", "isotope": "67Zn", "quadrupole_coupling_size_MHz": 8.7, "highest_NQR_line_MHz": 2.61}, "Zn2": {"Vzz_1e21_V_per_m2": 0.45, "asymmetry": 0.0, "Vzz_axis": "along c", "isotope": "67Zn", "quadrupole_coupling_size_MHz": 1.33, "highest_NQR_line_MHz": 0.398}, "Zn3": {"Vzz_1e21_V_per_m2": -1.41, "asymmetry": 0.78, "Vzz_axis": "at right angles to c", "isotope": "67Zn", "quadrupole_coupling_size_MHz": 4.17, "highest_NQR_line_MHz": 1.14}, "Zn4": {"Vzz_1e21_V_per_m2": -2.82, "asymmetry": 0.22, "Vzz_axis": "towards a neighbouring Zn", "isotope": "67Zn", "quadrupole_coupling_size_MHz": 8.31, "highest_NQR_line_MHz": 2.47}}}, "structure": {"cell": {"a": 5.199, "c": 8.613}, "sites": [["Y", "1a", 0, 0, 0], ["Mg", "1a", 0, 0, 0.3768], ["Mg", "1b", "1/3", "2/3", 0.4975], ["Mg", "1b", "1/3", "2/3", 0.8621], ["Zn", "1c", "2/3", "1/3", 0.4449], ["Zn", "1c", "2/3", "1/3", 0.9391], ["Zn", "3d", 0.4979, 0.5021, 0.1962], ["Zn", "3d", 0.8364, 0.1636, 0.6843]], "relaxed_in": "r²SCAN", "starting_structure": "a calculated one from the Alexandria database"}, "ground_state": {"method": "r²SCAN", "program": "dft", "energy_above_hull_meV_per_atom": 16, "magnetic_order": "none"}, "notes_on_the_results": {"notes": ["At Zn2, a coarser mesh of k-points changes the gradient by 6%.", "At Y, Mg1, Mg2 and Mg3, a coarser mesh of k-points may change the gradient by up to a quarter, or by 0.04 × 10²¹ V/m² where it is small."]}, "run_times": {"this_property": ["r²SCAN single point with electric field gradients (12 atoms, 1,125 k-points): 18 s on 16 vCPUs (AMD EPYC).", "r²SCAN single point with electric field gradients (12 atoms, 450 k-points): 39 s on 4 vCPUs (AMD EPYC).", "Together these used 7.4 vCPU-minutes."]}}